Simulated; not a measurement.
{"formula": "Na2Zn(SO4)2·4H2O", "space_group": "P2_1/c", "property": "electronic permittivity and Born charges", "method": {"name": "HSE06 perturbation theory, with the ions held, on the structure from r²SCAN", "program": "dft", "known_error": "In our tests of HSE06 on 19 crystals without moments, the electronic permittivity was typically 2% from the measured one, and at worst 35% too low, but no tested crystal was molecular or hydrogen-bonded."}, "notes": ["The indices and the reflectance, at normal incidence, hold well below the gap and above the vibrations, and the polarisability is by Clausius and Mossotti's relation. A single permittivity is a mean over directions, and the single index and the reflectance follow from the mean electronic permittivity. The principal indices are listed lowest first, and the birefringence is their spread.", "Tensors have x along a and y in the plane of a and b, and a Born tensor is that of the atom at its site's listed position, with a row for each direction of the field. An element's sites are numbered in the structure's order.", "The structure's stability wasn't tested in HSE06.", "The remaining notes are on the crystal's structure and ground state.", "The gap in r²SCAN is typically 20 to 30% too narrow, by our tests."], "values": {"electronic_permittivity": 2.26, "refractive_index": 1.5, "principal_refractive_indices": [1.504, 1.505, 1.506], "birefringence": 0.002, "reflectance_below_the_gap": 0.041, "electronic_polarisability_Å3_per_formula_unit": 17.3, "electronic_permittivity_tensor": [[2.27, 0, 0], [0, 2.26, 0], [0, 0, 2.27]], "born_charges_e": [{"site": "Na", "mean": 1.14, "tensor": [[1.14, -0.03, 0.01], [0.03, 1.14, 0.04], [-0.02, -0.02, 1.14]]}, {"site": "Zn", "mean": 2.32, "tensor": [[2.38, -0.06, -0.01], [0.31, 2.33, 0.17], [0.2, 0.14, 2.26]]}, {"site": "H1", "mean": 0.61, "tensor": [[0.55, 0.51, 0.1], [0.33, 0.92, 0.08], [0.07, 0.06, 0.35]]}, {"site": "H2", "mean": 0.58, "tensor": [[0.53, -0.09, -0.37], [-0.04, 0.47, 0.1], [-0.24, 0.14, 0.75]]}, {"site": "H3", "mean": 0.64, "tensor": [[0.48, 0.38, -0.13], [0.34, 0.9, -0.22], [-0.26, -0.45, 0.54]]}, {"site": "H4", "mean": 0.57, "tensor": [[0.58, -0.02, 0.29], [0.02, 0.36, 0.08], [0.4, 0.02, 0.75]]}, {"site": "S", "mean": 3.38, "tensor": [[3.41, -0.21, 0.16], [0.38, 3.24, -0.34], [-0.18, -0.14, 3.48]]}, {"site": "O1", "mean": -1.16, "tensor": [[-1.01, -0.09, 0.19], [0.05, -1.35, -0.11], [0.23, -0.21, -1.11]]}, {"site": "O2", "mean": -1.08, "tensor": [[-0.96, -0.15, -0.05], [-0.09, -1.05, -0.1], [-0.15, -0.01, -1.22]]}, {"site": "O3", "mean": -1.35, "tensor": [[-1.29, -0.41, -0.28], [-0.52, -1.54, -0.33], [-0.22, -0.3, -1.21]]}, {"site": "O4", "mean": -1.46, "tensor": [[-1.18, -0.43, -0.29], [-0.3, -1.92, -0.64], [-0.21, -0.62, -1.27]]}, {"site": "O5", "mean": -1.52, "tensor": [[-1.2, -0.05, 0.21], [-0.14, -1.11, 0.2], [0.26, 0.11, -2.25]]}, {"site": "O6", "mean": -1.52, "tensor": [[-2.24, -0.09, 0.15], [0.04, -1.23, -0.05], [0.23, -0.02, -1.09]]}]}, "measured": ["Measured: refractive index 1.515 (at 589 nm, greatest principal value).", "Measured: refractive index 1.511 (at 589 nm, middle principal value)."], "structure": {"cell": {"a": 5.468, "b": 8.221, "c": 11.028, "beta": 99.56}, "sites": [["Na", "4e", 0.1214, 0.0728, 0.3639], ["Zn", "2a", 0, 0, 0], ["H", "4e", 0.2205, 0.6375, 0.3421], ["H", "4e", 0.2372, 0.7231, 0.0125], ["H", "4e", 0.233, 0.0531, 0.8189], ["H", "4e", 0.3253, 0.6969, 0.6378], ["S", "4e", 0.3791, 0.213, 0.6369], ["O", "4e", 0.1226, 0.5364, 0.3349], ["O", "4e", 0.1755, 0.7155, 0.5773], ["O", "4e", 0.2145, 0.0839, 0.5795], ["O", "4e", 0.3224, 0.1297, 0.0729], ["O", "4e", 0.3569, 0.2291, 0.7695], ["O", "4e", 0.3563, 0.673, 0.8692]], "relaxed_in": "r²SCAN", "starting_structure": "a measured one from the Crystallography Open Database"}, "ground_state": {"method": "r²SCAN", "program": "dft", "energy_above_hull_meV_per_atom": 0, "magnetic_order": "none"}, "run_times": {"this_property": ["HSE06 single point (50 atoms, 6 k-points): 18 s on 16 vCPUs (Intel Xeon).", "HSE06 DFPT permittivity and Born charges with their ground state (50 atoms, 6 k-points, further k-points of its own for the field's response): 3.4 min on 16 vCPUs (Intel Xeon).", "Together these used 59 vCPU-minutes."]}}